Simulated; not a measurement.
{"formula": "Zr6Pd5Au", "space_group": "C2/m", "property": "relaxed structure and formation energy", "method": {"name": "r²SCAN", "program": "dft", "known_error": "On alloys and other crystals with few anions or none in our tests, it missed measured formation enthalpies by 0.05 eV per atom and volumes by 1.5% on average. Its competing phases and elements may have used any of our builds. Put on one zero, their energies agreed within 0.13 meV per atom in nine of ten, but about one magnetic run in fifty ended in another state."}, "notes": ["A learned potential took the relaxation's first steps, and DFT finished it. No distortion of lower symmetry was looked for, except any that an order of spins or orbitals brings, so the crystal may be unstable against one.", "The values with spin–orbit coupling rest on a further run, with no atom moved. All the others leave it out.", "The hull is built from a list of measured and predicted phases of these elements, in the same method. Most of those were relaxed by a learned potential and then loosely by DFT, which in a few left the potential's cell as it was.", "In our tests the cohesive energies of 22 transition metals missed by 0.4 eV per atom on average, and a compound carries its elements' errors in proportion.", "The states at the Fermi level are averaged over about 0.1 eV.", "A label such as Zr1 counts that element's sites, in the structure's order.", "The formation energy is relative to ω-Zr (lower in r²SCAN than its usual form), fcc Pd (ferromagnetic in r²SCAN, unlike the real metal; the moments lower that metal by about 10 meV per Pd atom) and fcc Au.", "Our list of phases has no other structure of this formula, so none was compared."], "values": {"formation_energy_eV_per_atom": -0.592, "energy_above_hull_meV_per_atom": 75, "cohesive_energy_eV_per_atom": 5.43, "band_gap_eV": 0.0, "states_at_fermi_level_per_eV_per_atom": 0.87, "unenhanced_sommerfeld_coefficient_mJ_per_K2_per_mol_of_atoms": 2.05, "density_g_per_cm3": 9.56, "volume_Å3_per_atom": 18.48, "magnetic_order": "none", "formation_energy_with_spin_orbit_eV_per_atom": -0.599, "band_gap_with_spin_orbit_eV": 0.0, "states_at_fermi_level_with_spin_orbit_per_eV_per_atom": 0.86, "dimensions_of_bonding": 3, "is_polar": false, "nearest_neighbours_Å": {"Zr–Pd": 2.84, "Zr–Au": 2.92}, "neighbours": {"Zr1": "6 Pd (2 at 2.87, 2 at 2.88 and 2 at 2.97 Å), 4 Zr (1 at 2.96, 1 at 3.00 and 2 at 3.23 Å) and 2 Au at 2.98 Å [cuboctahedron]", "Zr2": "7 Pd at 2.84 to 3.11 Å, 1 Au at 2.92 Å and 4 Zr at 2.96 to 3.23 Å [anticuboctahedron]", "Pd1": "8 Zr (4 at 2.92 and 4 at 2.97 Å), 2 Au at 2.98 Å and 2 Pd at 3.07 Å [cuboctahedron]", "Pd2": "8 Zr (2 at 2.84, 4 at 2.87 and 2 at 3.10 Å) and 4 Pd (2 at 2.98, 1 at 3.07 and 1 at 3.15 Å) [anticuboctahedron]", "Pd3": "8 Zr at 2.85 to 3.11 Å, 3 Pd (2 at 2.98 and 1 at 3.15 Å) and 1 Au at 3.07 Å [anticuboctahedron]", "Au": "8 Zr (4 at 2.92 and 4 at 2.98 Å) and 4 Pd (2 at 2.98 and 2 at 3.07 Å) [cuboctahedron]"}, "lowest_mixture_of_other_formulas": [{"formula": "ZrPd", "space_group": "Cmcm", "share_of_atoms": 0.833, "formation_energy_eV_per_atom": -0.68, "structure_is_from": "the Materials Project"}, {"formula": "ZrAu", "space_group": "P4/nmm", "share_of_atoms": 0.167, "formation_energy_eV_per_atom": -0.599, "structure_is_by_analogy": true}], "energy_above_that_mixture_meV_per_atom": 75}, "structure": {"cell": {"a": 14.984, "b": 5.954, "c": 5.147, "beta": 105.01}, "sites": [["Zr", "4g", 0, 0.2484, 0], ["Zr", "8j", 0.1704, 0.2487, 0.723], ["Pd", "2c", 0, 0, 0.5], ["Pd", "4i", 0.164, 0, 0.2466], ["Pd", "4i", 0.3357, 0, 0.7529], ["Au", "2d", 0, 0.5, 0.5]], "relaxed_in": "r²SCAN", "before_relaxation": {"source": "a calculated one from the Alexandria database", "space_group": "C2/m", "cell": {"a": 15.038, "b": 6.088, "c": 5.118, "beta": 105.08}, "sites": [["Zr", "4g", 0, 0.2483, 0], ["Zr", "8j", 0.1704, 0.2487, 0.7221], ["Pd", "2c", 0, 0, 0.5], ["Pd", "4i", 0.1639, 0, 0.2414], ["Pd", "4i", 0.336, 0, 0.7579], ["Au", "2d", 0, 0.5, 0.5]]}}, "notes_on_the_results": {"notes": ["No lower state came from starting with parallel or opposed spins."]}, "run_times": {"relaxation_and_ground_state": ["The learned potential PET-MAD, first guess at the structure, which DFT may not use (12 atoms): 11 s on 4 vCPUs (AMD EPYC).", "r²SCAN single point, 3 runs (12 atoms): from 14 s (144 k-points, light settings) to 29 s (48 k-points, spin-polarised) on 4 vCPUs, summing to 59 s.", "r²SCAN single point, 18 runs: from 10 s (12 atoms, 147 k-points, spin-polarised, light settings) to 33 s (24 atoms, 72 k-points, spin-polarised, light settings) on 16 vCPUs, summing to 4.6 min.", "r²SCAN relaxation, 2 runs (12 atoms): 18 s (168 k-points, 7 steps) and 29 s (480 k-points, 5 steps) on 16 vCPUs (AMD EPYC).", "r²SCAN single point with band energies (12 atoms, 224 k-points, bands at 310 k-points): 30 s on 16 vCPUs (Intel Xeon).", "r²SCAN single point with density of states (12 atoms, 90 k-points, 720-point k-mesh for the density of states): 11 s on 16 vCPUs (AMD EPYC).", "r²SCAN+SOC single point with density of states (12 atoms, 90 k-points, 720-point k-mesh for the density of states): 64 s on 16 vCPUs (AMD EPYC).", "Together these used 2.0 vCPU-hours."]}}